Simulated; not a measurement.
{"formula": "CsAgO2", "space_group": "Cmcm", "property": "relaxed structure and formation energy", "method": {"name": "r²SCAN", "program": "dft", "known_error": "On oxides and halides in our tests, it missed measured formation enthalpies by 0.07 eV per atom and volumes by 1% on average. Its competing phases and elements may have used any of our builds. Put on one zero, their energies agreed within 0.13 meV per atom in nine of ten, but about one magnetic run in fifty ended in another state."}, "notes": ["A learned potential took the relaxation's first steps, and DFT finished it. No distortion of lower symmetry was looked for, except any that an order of spins or orbitals brings, so the crystal may be unstable against one.", "The hull is built from a list of measured and predicted phases of these elements, in the same method. Most of those were relaxed by a learned potential and then loosely by DFT, which in a few left the potential's cell as it was.", "In our tests the cohesive energies of 22 transition metals missed by 0.4 eV per atom on average, and a compound carries its elements' errors in proportion.", "The formation energy is relative to bcc Cs, fcc Ag and O₂ molecules.", "The relaxed crystal is itself among the listed phases, one from the Materials Project.", "In our tests on oxides and fluorides of Cu or Ag that is beyond divalent, the gap in r²SCAN was typically 45 to 65% narrower than HSE06's, which may itself be too wide."], "structure": {"cell": {"a": 5.099, "b": 12.719, "c": 5.965}, "sites": [["Cs", "4c", 0, 0.1956, 0.25], ["Ag", "4c", 0, 0.4976, 0.25], ["O", "8f", 0, 0.395, 0.5048]], "relaxed_in": "r²SCAN", "before_relaxation": {"source": "a calculated one from the Materials Project", "space_group": "Cmcm", "cell": {"a": 5.157, "b": 12.629, "c": 5.963}, "sites": [["Cs", "4c", 0, 0.1938, 0.25], ["Ag", "4c", 0, 0.4975, 0.25], ["O", "8f", 0, 0.3941, 0.5052]]}}, "values": {"formation_energy_eV_per_atom": -0.766, "energy_above_hull_meV_per_atom": 0, "cohesive_energy_eV_per_atom": 3.07, "band_gap_eV": 1.51, "gap_is_direct": false, "least_direct_gap_eV": 1.74, "density_g_per_cm3": 4.68, "volume_Å3_per_atom": 24.18, "magnetic_order": "none", "dimensions_of_bonding": 3, "is_polar": false, "nearest_neighbours_Å": {"Ag–O": 2.0, "Cs–O": 2.96}, "neighbours": {"Cs": "6 O (2 at 2.96 and 4 at 3.16 Å)", "Ag": "4 O at 2.00 Å [AgO₄ square, angles 84 to 99°]", "O": "2 Ag at 2.00 Å (96° apart) and 3 Cs (1 at 2.96 and 2 at 3.16 Å)"}, "shortest_distances_of_other_pairs_Å": {"Ag–Ag": 2.98, "Cs–Ag": 3.58}, "lowest_mixture_of_other_formulas": [{"formula": "CsO2", "space_group": "C2/c", "share_of_atoms": 0.562, "formation_energy_eV_per_atom": -0.957, "structure_is_from": "our own calculations"}, {"formula": "Ag3O", "space_group": "P-31m", "share_of_atoms": 0.25, "formation_energy_eV_per_atom": -0.128, "structure_is_from": "the Materials Project"}, {"formula": "CsAgO", "space_group": "I4/mmm", "share_of_atoms": 0.188, "formation_energy_eV_per_atom": -0.867, "structure_is_from": "the Materials Project"}], "energy_above_that_mixture_meV_per_atom": -33}, "notes_on_the_results": {"notes": ["Through its 4 O, Ag shares edges with 2 Ag. That count leaves out Cs.", "Learned potentials relaxed some other structures of this formula and put them higher, and DFT didn't calculate them. The nearest is in space group C2/m, and is estimated to lie about 125 meV per atom higher.", "No moments survive from a start with parallel spins.", "The band gap is indirect, from Γ to a point near k = (0, 0.92, 0.46). The least direct gap lies at a point near k = (0, 0, 0.21). Here k is in the reciprocal axes of the conventional cell."]}, "run_times": {"relaxation_and_ground_state": ["r²SCAN single point, 2 runs (8 atoms): 16 s (48 k-points, spin-polarised) and 24 s (200 k-points) on 4 vCPUs (Intel Xeon).", "r²SCAN relaxation (8 atoms, 48 k-points, 5 steps): 22 s on 4 vCPUs (Intel Xeon).", "r²SCAN single point with band energies, 3 runs (8 atoms, 48 k-points): from 5 s (bands at 17 k-points) to 28 s (bands at 83 k-points) on 4 vCPUs, summing to 50 s.", "Together these used 7.5 vCPU-minutes."]}}